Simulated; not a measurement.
{"formula": "Sn6Te3SeS2", "space_group": "C2/m", "property": "relaxed structure and formation energy", "method": {"name": "r²SCAN+rVV10", "program": "our DFT code"}, "notes": ["A learned potential took the relaxation's first steps, and DFT finished it. No distortion of lower symmetry was looked for, except any that an order of spins or orbitals brings, so the crystal may be unstable against one.", "The values with spin–orbit coupling rest on a further run, with no atom moved. All the others leave it out. In our tests on six compounds, our DFT code and VASP differed by 0.01 eV per atom on average in the coupling's effect on the formation energy.", "The hull is built from a list of measured and predicted phases of these elements, in the same method. Most of those were relaxed by a learned potential and then loosely by DFT, which in a few left the potential's cell as it was.", "A label such as Sn1 counts that element's sites, in the structure's order.", "Our list of phases has no other structure of this formula, so none was compared.", "Its two gaps alone don't show whether spin–orbit coupling has inverted the bands."], "caution": "Some of these results are doubtful; see the notes after them.", "values": {"formation_energy_eV_per_atom": -0.34, "energy_above_hull_meV_per_atom": 56, "cohesive_energy_eV_per_atom": 3.44, "band_gap_eV": 0.0, "states_at_fermi_level_per_eV_per_atom": 0.007, "unenhanced_sommerfeld_coefficient_mJ_per_K2_per_mol_of_atoms": 0.017, "density_g_per_cm3": 6.08, "volume_Å3_per_atom": 28.17, "magnetic_order": "none", "formation_energy_with_spin_orbit_eV_per_atom": -0.328, "band_gap_with_spin_orbit_eV": 0.08, "dimensions_of_bonding": 3, "is_polar": false, "nearest_neighbours_Å": {"Sn–S": 2.92, "Sn–Se": 2.99, "Sn–Te": 3.1}, "neighbours": {"Sn1": "2 S at 2.95 Å, 1 Se at 2.99 Å and 3 Te (1 at 3.10 and 2 at 3.14 Å) [SnS₂SeTe₃ octahedron, angles 85 to 95°]", "Sn2": "2 S at 2.92 and 2.93 Å, 1 Se at 2.99 Å and 3 Te (1 at 3.12 and 2 at 3.16 Å) [SnS₂SeTe₃ octahedron, angles 86 to 94°]", "Te1": "6 Sn (2 at 3.10 and 4 at 3.16 Å)", "Te2": "6 Sn (2 at 3.12, 2 at 3.14 and 2 at 3.16 Å)", "Se": "6 Sn at 2.99 Å", "S": "6 Sn (2 at 2.92, 2 at 2.93 and 2 at 2.95 Å)"}, "shortest_distances_of_other_pairs_Å": {"Sn–Sn": 3.96}, "lowest_mixture_of_other_formulas": [{"formula": "SnTe", "space_group": "Fm-3m", "share_of_atoms": 0.5, "formation_energy_eV_per_atom": -0.283, "structure_is_from": "the Materials Project"}, {"formula": "SnS", "space_group": "Pnma", "share_of_atoms": 0.333, "formation_energy_eV_per_atom": -0.522, "structure_is_from": "the Materials Project"}, {"formula": "SnSe", "space_group": "Pnma", "share_of_atoms": 0.167, "formation_energy_eV_per_atom": -0.478, "structure_is_from": "the Materials Project"}], "energy_above_that_mixture_meV_per_atom": 56}, "structure": {"cell": {"a": 7.472, "b": 12.95, "c": 7.42, "beta": 109.65}, "sites": [["Sn", "4i", 0.2357, 0, 0.7261], ["Sn", "8j", 0.2455, 0.3301, 0.727], ["Te", "2a", 0, 0, 0], ["Te", "4g", 0, 0.3361, 0], ["Se", "2d", 0, 0.5, 0.5], ["S", "4h", 0, 0.1683, 0.5]], "relaxed_in": "r²SCAN+rVV10", "before_relaxation": {"source": "a calculated one from the Alexandria database", "space_group": "C2/m", "cell": {"a": 7.541, "b": 13.078, "c": 7.52, "beta": 109.55}, "sites": [["Sn", "4i", 0.2351, 0, 0.7255], ["Sn", "8j", 0.2456, 0.33, 0.7271], ["Te", "2a", 0, 0, 0], ["Te", "4g", 0, 0.3361, 0], ["Se", "2d", 0, 0.5, 0.5], ["S", "4h", 0, 0.1677, 0.5]]}}, "notes_on_the_results": {"notes": ["The states at the Fermi level are averaged over about 0.1 eV. The mesh of k-points doesn't resolve so few, so they and the Sommerfeld coefficient are only rough.", "Through its 3 Te, 1 Se and 2 S, each Sn shares edges with 12 Sn, and corners with 6 Sn (Sn–S/Se/Te–Sn 177 to 180°).", "The formation energy is relative to grey Sn, trigonal Te, trigonal Se and orthorhombic S₈.", "No moments survive from a start with parallel spins.", "It has no gap, as the valence and conduction bands overlap, by at least 0.04 eV.", "Its bands, in r²SCAN+rVV10, touch or overlap only slightly, and that functional can close a real gap."], "on_the_method": {"known_error": "On compounds with a large volume per atom in our tests, it missed measured formation enthalpies by 0.06 eV per atom and volumes by 1.7% on average. Its competing phases and elements may have used any of our builds. Put on one zero, their energies agreed within 0.13 meV per atom in nine of ten, but about one magnetic run in fifty ended in another state."}}, "run_times": {"relaxation_and_ground_state": ["The learned potential PET-MAD, first guess at the structure, which DFT may not use (12 atoms): 11 s on 4 vCPUs (AMD EPYC).", "Our DFT code, r²SCAN+rVV10 single point, 3 runs (12 atoms): from 10 s (36 k-points, light settings) to 14 s (36 k-points, spin-polarised, light settings) on 4 vCPUs (AMD EPYC), summing to 37 s.", "Our DFT code, r²SCAN+rVV10 relaxation, 2 runs (12 atoms, 5×5×5 k-mesh): 10 s (2 steps) and 17 s (6 steps) on 16 vCPUs (AMD EPYC).", "Our DFT code, r²SCAN+rVV10 single point with band energies, 3 runs (12 atoms, 80 k-points): from 12 s (bands at 47 k-points) to 16 s (bands at 147 k-points) on 16 vCPUs (AMD EPYC), summing to 41 s.", "Our DFT code, r²SCAN+rVV10 single point with density of states (12 atoms, 4×4×4 k-mesh, 8×8×8 k-mesh for the density of states): 21 s on 16 vCPUs (AMD EPYC).", "Our DFT code, r²SCAN+rVV10+SOC single point with density of states (12 atoms, 4×4×4 k-mesh, 8×8×8 k-mesh for the density of states): 4.2 min on 16 vCPUs (AMD EPYC).", "Our DFT code, r²SCAN+rVV10+SOC single point with band energies, 2 runs (12 atoms, 4×4×4 k-mesh): 21 s (bands at 13 k-points) and 26 s (with a search for the band edges over many further k-points) on 16 vCPUs (AMD EPYC).", "Together these used 1.8 vCPU-hours."]}}